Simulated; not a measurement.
{"property": "binding energies and charge levels of a defect pair", "host": "silicon", "formula": "Si", "space_group": "Fd-3m", "defect": "C on a site of Si next to Ga on a site of Si", "symbol": "C_Si–Ga_Si", "method": "The defects' values and the gaps are calculated by DFT, and not measured. The main ones are the hybrid HSE06's, with r²SCAN's beside them where those were obtained. The program is the DFT code, a plane-wave PAW code, at 420 eV, with one mean-value k-point in each supercell. In every functional the cell is held at r²SCAN's lattice, and the host's sites and the distances between them are r²SCAN's. At each charge r²SCAN relaxed many starts in the small cell (sites, bonds made or broken, spins and random moves), and the best of those in the main cell. HSE06 then relaxed the best few at the charges that might be stable, with further starts where a carrier might settle on one atom. In the main cell the lowest states' energies add r²SCAN's change from that k-point to a 2×2×2 mesh. Charged cells have Kumagai and Oba's correction (Phys. Rev. B 89, 195205), by our own code, with the static permittivity. Band edges are the perfect crystal's in the same functional, a hybrid's from a coarse mesh plus r²SCAN's change to a fine one, and they aren't shifted to the measured gap. As a check of the size, r²SCAN's lowest structures were relaxed again in the large cell. There is no spin–orbit coupling, dispersion term or vibrational energy. Each run's spin is collinear and fixed. Open shells with no net spin were tried only on dangling bonds in a covalent crystal, or where some moments had turned over by themselves. Holes on separate anions were mostly tried only with parallel spins, so their net spin is undecided.", "known_error": "Against 60 measured levels of pairs, most of them in Si and none a deep one in an oxide, this method's HSE06 missed by 0.09 eV on average and by at most 0.42, so close levels or spins may be in the wrong order, and 14 of the 60 came out metastable or at or beyond a band's edge. Against 18 measured binding energies HSE06 missed by 0.21 eV on average and by at most 0.74, nearly always binding too strongly. Other functionals' values weren't checked against measurements. Levels in wide-gap oxides and nitrides are probably less sure, since they move with the share of exact exchange. The large cell moved about 95% of r²SCAN's levels and bindings by 0.09 eV or less, though it tends to move a layered host's further. Searching 61 defects again, with three times the random moves, found a lower state in HSE06 for 5 of them, by 0.2 to 0.5 eV, and at 7 of 183 stable charges.", "definitions": "The two parts are nearest neighbours of their kinds of site, and an interstitial lies beside its partner or on an atom beside it. A binding energy is the separate parts' energy less the pair's, so it's positive where they attract. At a fixed charge the parts share it in the cheapest way that their counted states allow, which may leave a hole (h⁺) or an electron (e⁻) to the crystal. At a given Fermi level each has its own stable charge, and electrons come and go at that level. A neutral defect is the lowest of its neutral state and its charged ones with their carriers given to the crystal, at the band's edge or self-trapped. Each charge has the lowest sites, shape and spin that were found for it, so a level may join states on unlike sites. Levels are thermodynamic. Stable charges, structures and unlabelled values are HSE06's. A level at or just beyond an edge is of a localised state, and may lie inside the real gap, above all where HSE06's is too narrow. Another functional's values are for the same charges, from its own valence band, and may lie outside its own gap. They're left out where no such state was obtained in it, or its lowest isn't counted. A state isn't counted if a carrier has over 30% of its weight spread on the far half of the atoms, so shallow, hydrogen-like levels are missing, and such a donor or acceptor shows as charged across the gap. Nor is one in which the host breaks down at an extreme charge, by joining its anions with more holes than the parts bring or by further atoms leaving their sites, though most that have a milder charge's shape do count, as do most pairs with v_O at +2. Such states weren't searched in full. A state's energy is its cell's less the perfect cell's, with its electrons exchanged at the valence band's top and no reservoir for its atoms. Its nearest atoms are in Å from its middle. An atom's moment is the spin in its share of the cell, which can be a neighbour's dangling bond's. A small v is a vacancy.", "notes_with_values_in_HSE06_unless_they_name_another_method": [], "band_gap_eV": {"HSE06": 1.14, "r2SCAN": 0.77}, "binding_energies": {"at_fixed_charge": [{"reaction": "C_Si(0) + Ga_Si(-1) → C_Si–Ga_Si(-1)", "binding_eV": {"HSE06": 0.36, "r2SCAN": 0.33, "r2SCAN_in_the_large_cell": 0.33}}], "by_fermi_level_in_HSE06": [{"fermi_level": "the valence band's top", "reaction": "C_Si(0) + Ga_Si(-1) → C_Si–Ga_Si(-1)", "binding_eV": {"HSE06": 0.36}}, {"fermi_level": "mid-gap", "reaction": "C_Si(0) + Ga_Si(-1) → C_Si–Ga_Si(-1)", "binding_eV": {"HSE06": 0.36}}, {"fermi_level": "the conduction band's bottom", "reaction": "C_Si(0) + Ga_Si(-1) → C_Si–Ga_Si(-1)", "binding_eV": {"HSE06": 0.36}}], "between_neutral_defects_in_HSE06": {"binding_eV": {"HSE06": 0.36}, "with_their_carriers_in_the_crystal": ["C_Si–Ga_Si(-1)", "Ga_Si(-1)"]}, "further_apart_in_r2SCAN": {"charge": -1, "about": "Some pairings beyond nearest neighbours, on the nearest pair's kinds of site, each relaxed once at its spin, with no search. A negative energy means that it's bound more strongly.", "pairings": [{"sites_apart_Å": 3.85, "energy_above_the_nearest_pair_eV": {"r2SCAN": 0.28}}, {"sites_apart_Å": 4.52, "energy_above_the_nearest_pair_eV": {"r2SCAN": 0.37}}, {"sites_apart_Å": 5.45, "energy_above_the_nearest_pair_eV": {"r2SCAN": 0.34}}]}}, "stable_charges_in_HSE06": [-1], "charge_transition_levels": [], "parts_alone": {"C_Si": {"stable_charges_in_HSE06": [0], "charge_transition_levels": []}, "Ga_Si": {"stable_charges_in_HSE06": [-1], "charge_transition_levels": []}}, "states": [{"method": "HSE06, with r²SCAN's change to the finer mesh in its energy", "charge": -1, "stable_for_fermi_levels_eV": [0.0, 1.14], "net_spin_μB": 0, "structure": "One C lies on a 4-fold site of Si, with 3 Si at 1.96 Å and 1 Ga at 2.14 Å. One Ga lies 0.35 Å from a 4-fold site of Si, with 1 C at 2.14 Å and 3 Si at 2.44 Å. Those two atoms are 2.14 Å apart.", "energy_eV": {"HSE06": -2759.446}, "of_which_Kumagai_Oba_correction_eV": 0.118, "nearest_atoms": ["C 0.62 -0.62 -0.62", "Ga -0.62 0.62 0.62", "Si -0.59 -1.71 -1.71", "Si 1.71 -1.71 0.59", "Si 1.71 0.59 -1.71", "Si 0.55 2.13 2.13", "Si -2.13 2.13 -0.55", "Si -2.13 -0.55 2.13"]}], "search": {"charges_tried": [-3, -2, -1, 0, 1], "r2SCAN_relaxations_in_the_small_cell": 179, "r2SCAN_relaxations_in_the_main_cell": 5, "HSE06_relaxations": 1}, "host_crystal": {"lattice": "relaxed in r²SCAN", "primitive_cell_Å": ["0.0000 2.7221 -2.7221", "-2.7221 -2.7221 0.0000", "0.0000 2.7221 2.7221"], "atoms_Å": ["Si -2.0415 0.6805 -2.0416", "Si -0.6805 2.0416 2.0416"], "static_permittivity_in_r2SCAN_xx_yy_zz": [11.7, 11.7, 11.7], "supercells": {"small": {"atoms": 64, "nearest_image_Å": 10.9}, "main": {"atoms": 216, "nearest_image_Å": 16.3, "matrix": [[-3, -6, -3], [-3, 0, 3], [-3, 0, -3]], "k_point": [0.23, -0.23, -0.25]}, "large": {"atoms": 512, "nearest_image_Å": 21.8}}}, "run_times": ["search of many r²SCAN relaxations, four at a time, in the small cell, 8 runs (64 atoms): 311 to 1,167 s each on 16 vCPUs (AMD EPYC).", "r²SCAN relaxation, in the main cell, 9 runs: 70 to 196 s each on 8 vCPUs (AMD EPYC, Intel Xeon).", "HSE06 band edges, in the primitive cell (2 atoms): 7 s on 32 vCPUs (AMD EPYC).", "r²SCAN band edges, in the primitive cell, 2 runs (2 atoms): 6 to 14 s each on 32 vCPUs (AMD EPYC).", "HSE06 relaxation, in the main cell, 2 runs: 7 to 9 s each on one H100.", "r²SCAN single point, in the main cell on 2×2×2 k-points, 6 runs: 87 to 383 s each on 16 vCPUs (AMD EPYC).", "r²SCAN single point, in the main cell: 55 s on 8 vCPUs (AMD EPYC).", "r²SCAN relaxation, in the large cell: 113 s on 32 vCPUs (AMD EPYC).", "r²SCAN relaxation, in the large cell: 9 s on one H100."]}